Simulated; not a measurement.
{"formula": "KSn2Cl5", "space_group": "I4/mcm", "property": "Seebeck coefficient against doping and temperature", "of": {"carriers": "holes"}, "method": {"name": "Boltzmann equation at a constant relaxation time, on HSE06's bands with spin–orbit coupling, as our own script fitted them to its levels and r²SCAN's", "program": "The DFT code and BoltzTraP2 26.3.1", "known_error": "In our only tests with gaps over 1 eV in r²SCAN, on three oxides and TiCoSb, whose gaps reach 2.2 eV, it fell short of all 14 measured coefficients, typically by a third."}, "notes": ["BoltzTraP2 interpolated the bands from 163 k-points that symmetry leaves distinct, and misses further points near the edges by about 2 meV.", "Each mass is that of one parabolic band with as many holes and the same conductivity or Seebeck coefficient.", "The values without an axis are for grains of all orientations side by side.", "While one sign of carrier conducts, the coefficient depends on how the relaxation time changes with energy, and not on its length. The second set of values has scattering in proportion to the density of states, which in doped crystals missed measurements by more, nearly always falling short, and sometimes had the wrong sign.", "The highest power factor is sought among the dopings of 10¹⁷ to 10²¹ per cm³ that give the coefficient the carriers' own sign, and leave the Fermi level within 0.5 eV of the gap.", "Doping only moves the Fermi level in the static crystal's bands, which is crude at 10²¹ per cm³. Phonon drag and polarons are left out, and whether the crystal can be so doped or so heated isn't calculated.", "The remaining notes are on the crystal's structure and ground state.", "The gap of a halide in r²SCAN+rVV10 is typically 25 to 35% too narrow, by our tests."], "structure": {"cell": {"a": 7.92, "c": 13.712}, "sites": [["K", "4a", 0, 0, 0.25], ["Sn", "8h", 0.1723, 0.6723, 0], ["Cl", "4c", 0, 0, 0], ["Cl", "16l", 0.168, 0.668, 0.3626]], "relaxed_in": "r²SCAN+rVV10", "starting_structure": "a calculated one from the Materials Project"}, "values": {"net_doping_per_cm3": [1e+18, 1e+19, 1e+20, 1e+21], "seebeck_coefficient_microvolt_per_K": {"300 K": [654, 456, 260, 79], "600 K": [720, 521, 323, 129], "900 K": [753, 555, 356, 159]}, "seebeck_coefficient_with_scattering_by_density_of_states_microvolt_per_K": {"300 K": [614, 416, 221, 43], "600 K": [682, 484, 286, 93], "900 K": [724, 525, 327, 132]}, "seebeck_coefficient_by_axis_microvolt_per_K": {"a": {"300 K": [653, 454, 258, 78], "600 K": [720, 522, 324, 132], "900 K": [755, 557, 358, 162]}, "c": {"300 K": [657, 459, 263, 80], "600 K": [718, 520, 322, 125], "900 K": [749, 551, 352, 153]}}, "conductivity_over_relaxation_time_1e18_per_ohm_m_s": {"300 K": [0.019, 0.19, 1.8, 15], "600 K": [0.014, 0.14, 1.3, 11], "900 K": [0.0099, 0.099, 0.97, 8.3]}, "conductivity_over_relaxation_time_by_axis_1e18_per_ohm_m_s": {"a": {"300 K": [0.019, 0.19, 1.9, 15], "600 K": [0.014, 0.14, 1.4, 11], "900 K": [0.01, 0.1, 1.0, 8.5]}, "c": {"300 K": [0.018, 0.18, 1.8, 15], "600 K": [0.013, 0.13, 1.3, 11], "900 K": [0.0093, 0.093, 0.92, 7.7]}}, "fermi_level_below_the_valence_band_top_eV": {"300 K": [-0.14, -0.08, -0.02, 0.08], "600 K": [-0.33, -0.21, -0.09, 0.05], "900 K": [-0.55, -0.37, -0.19, 0.01]}, "conductivity_mass_in_electron_masses": {"300 K": [1.5, 1.5, 1.5, 1.9], "600 K": [2.1, 2.1, 2.1, 2.6], "900 K": [2.9, 2.9, 2.9, 3.4]}, "seebeck_mass_in_electron_masses": {"300 K": [3.5, 3.5, 3.4, 2.7], "600 K": [2.9, 2.9, 2.8, 2.5], "900 K": [2.5, 2.5, 2.5, 2.2]}, "highest_power_factor_over_relaxation_time_1e10_W_per_m_K2_s": {"300 K": 15, "600 K": 21, "900 K": 22}, "doping_at_that_power_factor_per_cm3": {"300 K": 3e+20, "600 K": 5e+20, "900 K": 7e+20}, "seebeck_coefficient_at_that_power_factor_microvolt_per_K": {"300 K": 171, "600 K": 186, "900 K": 195}, "gap_of_these_bands_eV": 3.68}, "ground_state": {"method": "r²SCAN+rVV10", "program": "dft", "energy_above_hull_meV_per_atom": 0, "magnetic_order": "none"}, "notes_on_the_results": {"notes": ["The bands are r²SCAN's, corrected by a fit to HSE06's own levels at 35 k-points. Near the edges the fit misses a point that is left out of it by about 1 meV, on average.", "The bands have a gap of 3.68 eV, against a gap of 3.13 eV in r²SCAN with spin–orbit coupling.", "Within 0.3 eV of their top, the valence bands have maxima at the zone-boundary point k = (0.5, 0.5, 0) (2 valleys) and at the zone-boundary point k = (0, 0, 1) (one valley, 0.10 eV lower). Here k is in the reciprocal axes of the conventional cell. Valleys with a barrier of under 15 meV between them count as one."]}, "run_times": {"this_property": ["r²SCAN single point, 2 runs (16 atoms): 10 s (3×3×3 k-mesh) and 18 s (5×5×5 k-mesh) on 4 vCPUs (AMD EPYC).", "r²SCAN single point with band energies, 2 runs (16 atoms, 3×3×3 k-mesh): 6 s (bands at 32 k-points) and 11 s (bands at 42 k-points) on 16 vCPUs (AMD EPYC).", "r²SCAN+SOC single point with band energies, 6 runs (16 atoms, 3×3×3 k-mesh): from 13 s (bands at 5 k-points) to 86 s (bands at 70 k-points) on 16 vCPUs (Intel Xeon), summing to 4.8 min.", "Gaussian-process model of a hybrid's correction to the bands, 3 runs: 1 s each on 4 vCPUs (AMD EPYC), summing to 3 s.", "HSE06+SOC single point with band energies, 3 runs (16 atoms, 16 k-points, light settings): from 1.9 min (bands at 9 k-points) to 2.3 min (bands at 12 k-points) on 32 vCPUs (Intel Xeon), summing to 6.1 min.", "BoltzTraP2, band interpolation and Boltzmann transport (16 atoms, 9 bands, 163 irreducible k-points): 2 s on 4 vCPUs (AMD EPYC).", "BoltzTraP2, band interpolation and search for valleys (16 atoms, 9 bands, 163 irreducible k-points): 1 s on 4 vCPUs (AMD EPYC).", "Together these used 4.7 vCPU-hours."]}}